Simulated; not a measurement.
{"material": "amorphous Si₇₂Y₂₈ oxide", "family": "silicate glasses and oxynitrides", "design": {"base": "Si", "second": "Y", "second_percent": 28, "third": null, "third_percent": 0, "fourth": null, "fourth_percent": 0, "nitrogen": 0}, "nominal_atomic_percent": {"O": 65.03, "Si": 25.17, "Y": 9.79}, "method": "One cell of this glass, which learned potentials quenched from the melt and DFT then relaxed. One cell's values scatter about the glass's. Springs kept the hot anions from pairing. So fast a quench leaves more disorder than a real glass has, and the composition may really crystallise or unmix. VASP then calculated the cells in r²SCAN+rVV10 at one k-point, without spin. A cell counts as relaxed if no force is over 0.15 eV/Å. A learned potential proposes how the ions follow a strain or a field, and directions in which it slides are pinned. That can leave one cell's modulus a fifth too high. The moduli are Voigt's averages, an upper bound. Neighbours are counted within 1.32 times the cation's usual distance to its three nearest anions, and their means are over the cations. The mean bond length averages each kind of bond's median. The formation energy is from the elements' crystals and molecules, whose runs had their own cutoff and k-meshes, with no correction. The electrons' responses are plain r²SCAN's. The spectrum is of independent electrons on a finer mesh, with the empty bands raised by HSE06's shift. Tauc's line is fitted where α is 30,000 to 200,000 per cm, and no gap is given where it ends well below the cells' lowest transitions. The index is at 633 nm, from ε∞ in a finite field, with that spectrum's dispersion.", "check_against_measurements": {"summary": "Against measurements on dense films and bulk glasses of oxides and oxynitrides, this method's mean error, and its root-mean-square error in a change, were: density 1% low and 5% (45 cases); Young's modulus 18% low and 21% (29 cases); index 1% high and 3% (34 cases); dielectric constant κ 3% low and 37% (76 cases); Tauc gap 13% low and 23% (31 cases, and 1 with no value). Over amorphous materials of all sorts, they were 1% high and 2% for 50 bond lengths, and 1% high and 13% for 53 coordination numbers. No formation energy or thermal conductivity was compared.", "properties": {"density": {"bar": "met", "least_change_taken_as_resolved": "12%"}, "Young's modulus": {"bar": "missed, with an error in a change of 21% (23% among films), against a bar of 11% and 64% for predicting no change", "least_change_taken_as_resolved": "26%"}, "refractive index": {"bar": "missed, with an error in a change of 4.1% among films, against a bar of 3.5% and 19% for predicting no change", "least_change_taken_as_resolved": "7%"}, "dielectric constant κ": {"bar": "missed, with an error in a change of 37% (45% among films), against a bar of 15% and 90% for predicting no change", "least_change_taken_as_resolved": "57%"}, "Tauc gap": {"bar": "missed, with an error in a change of 23%, against a bar of 9% and 39% for predicting no change", "least_change_taken_as_resolved": "26%"}, "mean bond length": {"bar": "missed, with an error in a change of 2.7% among films, against a bar of 2% and 22% for predicting no change", "least_change_taken_as_resolved": "4%"}, "mean coordination number": {"bar": "missed, with an error in a change of 13% (15% among films), against a bar of 10% and 69% for predicting no change", "least_change_taken_as_resolved": "17%"}}}, "atoms_in_the_cell": {"O": 67, "Si": 26, "Y": 10}, "density_g_per_cm3": 3.142, "youngs_modulus_gpa": 82.403, "mean_coordination": 4.75, "mean_bond_length_angstrom": 1.903, "formation_energy_ev_per_atom": -3.182, "bulk_modulus_gpa": 58.567, "shear_modulus_gpa": 32.558, "failures": [], "structure_from_the_learned_potential": {"cubic_cell_side_angstrom": 11.273, "positions_angstrom": {"O": [[11.052, 4.555, 2.907], [1.803, 1.048, 4.94], [6.552, 3.812, 8.556], [5.278, 2.502, 1.682], [9.015, 3.418, 6.545], [4.996, 4.901, 0.871], [3.713, 0.018, 6.523], [9.517, 5.355, 4.981], [1.95, 4.706, 7.269], [10.127, 0.09, 8.334], [5.574, 1.386, 7.696], [5.951, 8.63, 7.425], [8.779, 8.004, 11.071], [2.086, 7.578, 10.157], [9.011, 5.58, 10.174], [4.321, 7.443, 0.516], [9.343, 11.073, 3.065], [6.025, 1.812, 10.276], [1.961, 3.867, 4.036], [7.932, 8.985, 1.98], [3.208, 7.75, 7.199], [0.395, 9.295, 11.113], [3.703, 4.627, 5.621], [9.21, 8.76, 4.149], [0.569, 9.339, 8.155], [8.02, 1.653, 8.57], [9.807, 3.064, 10.519], [7.278, 4.315, 2.345], [3.5, 0.435, 9.179], [1.962, 9.733, 5.273], [3.976, 4.303, 9.068], [2.77, 1.96, 0.207], [3.44, 1.355, 2.941], [6.325, 5.162, 5.143], [0.278, 6.601, 0.614], [5.278, 6.144, 7.692], [9.224, 6.569, 2.047], [1.596, 3.121, 9.326], [1.204, 0.259, 7.243], [0.358, 1.292, 10.827], [7.7, 10.236, 8.779], [1.076, 3.803, 0.561], [0.992, 2.093, 2.759], [10.655, 7.727, 5.982], [0.265, 3.72, 5.526], [5.457, 10.885, 1.605], [10.119, 2.372, 3.975], [4.549, 8.111, 9.396], [5.97, 5.877, 10.09], [10.525, 5.209, 7.576], [9.08, 0.427, 10.615], [6.837, 10.213, 3.86], [1.613, 10.691, 2.842], [10.813, 7.348, 9.492], [10.462, 10.34, 5.95], [4.643, 4.484, 3.199], [1.336, 6.125, 5.302], [5.629, 2.739, 4.811], [3.207, 2.409, 7.404], [3.643, 9.05, 3.347], [9.729, 1.839, 1.475], [7.736, 1.786, 3.36], [8.299, 9.107, 6.504], [8.215, 7.611, 8.585], [1.056, 8.167, 3.28], [3.279, 9.808, 11.021], [6.683, 7.032, 1.149]], "Si": [[5.772, 4.002, 2.031], [5.503, 6.306, 0.287], [7.482, 8.874, 7.855], [5.047, 4.271, 4.819], [11.168, 10.569, 7.372], [0.536, 7.736, 10.811], [4.659, 7.672, 7.819], [3.989, 1.03, 7.767], [9.244, 1.42, 2.978], [2.079, 9.303, 3.647], [1.44, 2.606, 10.847], [2.05, 4.695, 5.52], [0.294, 3.293, 3.817], [8.275, 7.559, 1.262], [2.197, 11.16, 5.976], [2.69, 3.665, 8.258], [1.952, 0.897, 3.337], [6.451, 2.134, 8.807], [3.505, 8.278, 10.595], [9.208, 7.125, 9.777], [5.412, 5.024, 8.817], [8.685, 0.213, 9.056], [8.31, 9.856, 3.317], [10.018, 1.617, 11.19], [9.675, 8.933, 5.699], [10.188, 4.495, 6.166]], "Y": [[9.013, 3.964, 8.688], [1.064, 7.129, 7.311], [5.454, 8.979, 2.348], [4.54, 0.703, 0.034], [10.883, 6.721, 3.788], [7.87, 3.838, 4.499], [5.678, 0.996, 3.417], [2.935, 3.358, 2.058], [10.343, 4.858, 0.838], [1.498, 10.616, 9.901]]}}, "structure_relaxed_by_dft": {"cubic_cell_side_angstrom": 11.246, "positions_angstrom": {"O": [[10.971, 4.521, 2.894], [1.978, 1.084, 4.826], [6.511, 3.792, 8.528], [5.363, 2.495, 1.689], [9.07, 3.338, 6.54], [4.979, 4.888, 0.932], [3.686, 11.221, 6.541], [9.524, 5.299, 5.003], [1.943, 4.722, 7.253], [10.107, 0.121, 8.323], [5.55, 1.353, 7.704], [5.894, 8.644, 7.399], [8.735, 7.995, 11.019], [2.045, 7.573, 10.108], [8.977, 5.567, 10.134], [4.259, 7.39, 0.527], [9.353, 11.018, 3.04], [5.983, 1.804, 10.283], [1.973, 3.906, 3.951], [7.912, 8.963, 1.967], [3.178, 7.744, 7.176], [0.347, 9.294, 11.076], [3.671, 4.55, 5.619], [9.2, 8.717, 4.134], [0.618, 9.401, 8.116], [7.991, 1.656, 8.579], [9.771, 3.055, 10.506], [7.315, 4.342, 2.401], [3.465, 0.413, 9.188], [1.903, 9.738, 5.224], [3.937, 4.302, 9.064], [2.799, 2.052, 0.153], [3.478, 1.295, 2.72], [6.319, 5.016, 5.27], [0.217, 6.592, 0.561], [5.253, 6.142, 7.682], [9.188, 6.553, 2.031], [1.531, 3.14, 9.279], [1.151, 0.369, 7.102], [0.367, 1.313, 10.829], [7.68, 10.212, 8.76], [1.07, 3.847, 0.555], [1.045, 2.103, 2.68], [10.611, 7.706, 5.994], [0.346, 3.703, 5.502], [5.495, 10.809, 1.593], [10.198, 2.287, 3.998], [4.519, 8.089, 9.39], [5.938, 5.834, 10.084], [10.528, 5.169, 7.584], [9.061, 0.414, 10.614], [6.842, 10.186, 3.865], [1.57, 10.66, 2.788], [10.75, 7.38, 9.411], [10.397, 10.331, 5.926], [4.694, 4.441, 3.244], [1.32, 6.12, 5.28], [5.553, 2.616, 4.83], [3.194, 2.392, 7.409], [3.612, 9.039, 3.331], [9.717, 1.846, 1.496], [7.773, 1.777, 3.41], [8.246, 9.078, 6.47], [8.137, 7.58, 8.547], [1.029, 8.135, 3.239], [3.244, 9.777, 11.041], [6.65, 7.026, 1.134]], "Si": [[5.82, 3.993, 2.063], [5.463, 6.282, 0.296], [7.43, 8.862, 7.825], [5.032, 4.162, 4.868], [11.144, 10.606, 7.324], [0.49, 7.738, 10.751], [4.625, 7.669, 7.804], [3.962, 1.001, 7.774], [9.273, 1.391, 3.0], [2.039, 9.283, 3.61], [1.428, 2.648, 10.811], [2.022, 4.677, 5.494], [0.338, 3.272, 3.758], [8.245, 7.545, 1.24], [2.198, 11.165, 5.911], [2.661, 3.664, 8.234], [2.005, 0.89, 3.218], [6.415, 2.12, 8.813], [3.465, 8.255, 10.583], [9.155, 7.114, 9.721], [5.38, 5.007, 8.795], [8.665, 0.214, 9.048], [8.306, 9.815, 3.304], [9.994, 1.611, 11.185], [9.636, 8.91, 5.694], [10.225, 4.443, 6.175]], "Y": [[8.988, 3.938, 8.672], [1.058, 7.128, 7.302], [5.44, 8.923, 2.373], [4.509, 0.693, 0.094], [10.833, 6.701, 3.782], [7.896, 3.788, 4.547], [5.711, 0.959, 3.389], [2.983, 3.409, 1.999], [10.282, 4.841, 0.831], [1.476, 10.611, 9.9]]}}, "run_times": ["melt and quench on the learned potential PET-MAD-S 1.6 (with VASP's single points, to correct its pressure), 6 runs (100 to 103 atoms): 5,472 to 7,511 s each on 4 vCPUs (AMD EPYC).", "r²SCAN+rVV10 relaxation in VASP, 6 runs (100 to 103 atoms): 421 to 1,598 s each on 16 vCPUs (AMD EPYC, Intel Xeon).", "r²SCAN response to a field in VASP, 4 runs (100 to 103 atoms): 1,914 to 4,726 s each on 16 vCPUs (AMD EPYC).", "r²SCAN+rVV10 force constants in VASP, 4 runs (100 to 103 atoms): 404 to 761 s each on 16 vCPUs (AMD EPYC, Intel Xeon).", "r²SCAN+rVV10 elastic constants in VASP, 6 runs (100 to 103 atoms): 676 to 3,131 s each on 16 vCPUs (AMD EPYC, Intel Xeon).", "HSE06 levels in VASP, 4 runs (100 to 103 atoms): 139 to 259 s each on 16 vCPUs (AMD EPYC).", "r²SCAN optical spectrum in VASP, 4 runs (100 to 103 atoms): 473 to 1,034 s each on 16 vCPUs (AMD EPYC, Intel Xeon).", "r²SCAN response to a field in VASP (again, by damped steps, as the Born charges had missed their sum rule) (103 atoms): 2,544 s on 16 vCPUs (AMD EPYC)."]}